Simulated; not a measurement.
{"formula": "V6CoAu", "space_group": "Pm-3", "property": "electric field gradients and quadrupole couplings", "method": {"name": "r²SCAN", "program": "dft", "known_error": "In our tests on 74 crystals, none a known magnet or with a U, 83 quadrupole couplings lay typically 10% from the measured ones, but small ones can be far off, and in four salts with nearly degenerate d orbitals Fe's Mössbauer splittings were mostly 1.6 to 3 times too large."}, "notes": ["The gradients are for atoms at rest. Vzz is the tensor's principal value of largest size. A coupling is the size of eQVzz/h, for the isotope's tabulated quadrupole moment Q (Stone, IAEA, INDC(NDS)-0833, 2021).", "Spin–orbit coupling is left out, which can move the gradients at and beside Au. In our tests it moved some heavy elements' by next to nothing, and Bi's in Bi₂Se₃ by over half.", "The remaining notes are on the crystal's structure and ground state.", "r²SCAN puts the magnetic metals Cr, Fe and Co too low in energy beside many of their compounds, so one that has been made can seem unstable, most of all where that element is among its competing phases.", "r²SCAN can give a metal moments that are too large, or that the real one lacks, and can choose the wrong order."], "caution": "Some of these results are doubtful; see the notes after them.", "values": {"sites": {"V": {"Vzz_1e21_V_per_m2": 2.01, "asymmetry": 0.61, "Vzz_axis": "along ⟨100⟩ (towards a neighbouring V)", "isotope": "51V", "quadrupole_coupling_size_MHz": 2.53, "highest_NQR_line_MHz": 0.521}, "Co": {"Vzz_1e21_V_per_m2": -0.71, "asymmetry": 0.0, "isotope": "59Co", "quadrupole_coupling_size_MHz": 7.23, "highest_NQR_line_MHz": 1.55}, "Au": {"Vzz_1e21_V_per_m2": null}}}, "structure": {"cell": {"a": 4.749}, "sites": [["V", "6f", 0.2406, 0, 0.5], ["Co", "1a", 0, 0, 0], ["Au", "1b", 0.5, 0.5, 0.5]], "relaxed_in": "r²SCAN", "starting_structure": "a calculated one from the Open Quantum Materials Database"}, "ground_state": {"method": "r²SCAN", "program": "dft", "energy_above_hull_meV_per_atom": 50, "magnetic_order": "ferrimagnetic", "kind_of_order_is_decided_in_this_method": false}, "notes_on_the_results": {"notes": ["In 10²¹ V/m², Vzz comes out as −0.01 (asymmetry 0.00) at Au. That isn't given as a value, since this run lacks the harder PAW data that we use for that element.", "By Löwdin's projections, V's d orbitals hold 4.03 electrons, and dxy + dx²−y² − (dxz + dyz)/2 − dz² is −0.34, with z along the axis of Vzz. These counts move charge from anions to cations, so they compare only between sites with like neighbours, and to about 0.03 electron. A positive imbalance makes Vzz more positive, but uneven p orbitals, which aren't counted, often outweigh it.", "At Co, a coarser mesh of k-points may change the gradient by up to a quarter, or by 0.04 × 10²¹ V/m² where it is small.", "The gradients are those of the magnetic state, whose order, uneven filling of the orbitals or slight distortion can give a site a gradient or an asymmetry that the structure's symmetry forbids. Where it makes a site's atoms differ, the largest is given. Vzz runs from +1.51 to +2.01 at V. An NQR line leaves out the hyperfine field of that order, which would split it.", "The remaining notes are on the crystal's structure and ground state.", "The magnetic order is undecided, since the lowest states are too close to rank with confidence.", "In its magnetic order, a distortion shifts atoms by up to 0.02 Å, which is averaged out in the structure that is given."]}, "run_times": {"this_property": ["r²SCAN single point with electric field gradients, 2 runs (8 atoms, spin-polarised): 2.7 min (2,000 k-points) and 4.2 min (3,456 k-points) on 16 vCPUs (AMD EPYC).", "r²SCAN single point (8 atoms, 864 k-points, spin-polarised): 75 s on 16 vCPUs (AMD EPYC).", "Together these used 2.2 vCPU-hours."]}}